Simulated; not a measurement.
{"formula": "AgScO2", "space_group": "P6_3/mmc", "property": "large polarons", "method": {"name": "r²SCAN, by Fröhlich's model and Feynman's solution of it, from the band masses, the Born charges and the vibrations at Γ", "program": "dft", "known_error": "In our tests on six simple semiconductors and halides, the electrons' coupling lay within 20% of the value that follows from measurements in five (listed by Devreese, arXiv:cond-mat/0004497) and was half of it in CuCl (whose measured phonon we took from memory), and holes, edges of d or f bands and compounds of Pb, Bi or Po weren't tested."}, "notes": ["Masses are in electron masses, at the polar phonons' energy from each band edge, and α is the Fröhlich coupling. The model leaves out short-range forces, which can trap a carrier whatever its α.", "The remaining notes are on the crystal's structure and ground state.", "r²SCAN puts Cu's and Ag's filled d levels too high, so such a compound's gap is typically 0.8 to 1.5 eV too narrow, and can close."], "values": {"electron_frohlich_coupling": 1.24, "electron_polaron_binding_meV": 88, "electron_polaron_mass_m_e": 0.82, "hole_frohlich_coupling": 2.25, "hole_polaron_binding_meV": 163, "hole_polaron_mass_m_e": 3.8, "mean_longitudinal_polar_phonon_meV": 70}, "structure": {"cell": {"a": 3.204, "c": 12.401}, "sites": [["Ag", "2c", "1/3", "2/3", 0.25], ["Sc", "2a", 0, 0, 0], ["O", "4f", "1/3", "2/3", 0.0826]], "relaxed_in": "r²SCAN", "starting_structure": "a calculated one from the Materials Project"}, "ground_state": {"method": "r²SCAN", "program": "dft", "energy_above_hull_meV_per_atom": 0, "magnetic_order": "none"}, "notes_on_the_results": {"notes": ["ε∞ is 5.38 and ε₀ is 12.2, and 1/ε∞ − 1/ε₀, as a mean over directions, is 0.102. The longitudinal polar modes that screen most lie between 56 and 83 meV.", "Electrons, at Γ: the conductivity mass is 0.63, and α uses ⟨√m⟩² = 0.72. Summed over the polar modes, α is 1.24, and with a mean phonon of 70 meV the length √(ħ/2mω) is 8.7 Å. The polaron is bound by 87.6 meV, and its mass is 0.82. With the band's anisotropy, the coupling adds to the polaron's mass, to first order, as α = 1.44 would in a round band. By direction and band, the masses run from about 0.30 to 1.3 or more, so one mass stands for them only roughly.", "Holes, at M: the conductivity mass is 2.0, and α uses ⟨√m⟩² = 2.5. Summed over the polar modes, α is 2.25, and with a mean phonon of 70 meV the length √(ħ/2mω) is 4.7 Å. The polaron is bound by 163 meV, and its mass is 3.8. With the band's anisotropy, the coupling adds to the polaron's mass, to first order, as α = 3.32 would in a round band. By direction and band, the masses run from about 0.69 to 10 or more, so one mass stands for them only roughly. So heavy a carrier, with so short a length, may really be a small polaron, which this model doesn't describe. The band is no ellipsoid, and by a rough estimate its warping could change the polaron's mass by a tenth to a fifth. Another valley at H, 0.09 eV further from the gap, is left out.", "Each band within 0.12 eV of an edge is calculated out to 0.4 Å⁻¹ from it, and interpolated smoothly between the calculated directions. The conductivity mass is from the carriers' mean squared speed in those bands, by Boltzmann's weights. Their kT is set to two fifths of the phonons' energy, so that a parabolic band's current would be carried at that energy.", "For the coupling and the range of masses, a band is taken as a parabola in each direction, which understates α and the polaron's mass where it flattens further out. Where it doesn't reach the phonons' energy, the parabola is fitted where it comes nearest to that, and is rough. In the coupling, a split-off band counts by its Boltzmann factor at 300 K, or is left out if it's over 0.04 eV away and flat in some direction. A polaron's mass is the conductivity mass times the factor that Feynman's whole solution gives for the ellipsoid that best fits its band."]}, "run_times": {"this_property": ["r²SCAN DFPT Γ-point phonons, permittivity and Born charges with their ground state (8 atoms, 98 k-points, further k-points of its own for the field's response): 75 s on 4 vCPUs (Intel Xeon).", "r²SCAN single point with band energies, 5 runs (8 atoms, 98 k-points): from 8 s (bands at 4 k-points) to 11 s (bands at 49 k-points) on 4 vCPUs (Intel Xeon), summing to 47 s.", "r²SCAN single point with band energies (8 atoms, 98 k-points, bands at 169 k-points): 12 s on 4 vCPUs (Intel Xeon).", "Together these used 8.9 vCPU-minutes."]}}